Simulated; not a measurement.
{"formula": "Sc4MgCu2Au", "space_group": "R-3m", "property": "electric field gradients and quadrupole couplings", "method": {"name": "r²SCAN", "program": "dft", "known_error": "These runs use's own PAW data, which differ from the ground state's."}, "notes": ["The gradients are for atoms at rest. Vzz is the tensor's principal value of largest size. A coupling is the size of eQVzz/h, for the isotope's tabulated quadrupole moment Q (Stone, IAEA, INDC(NDS)-0833, 2021). A site's number counts its element's sites in the structure's order.", "Spin–orbit coupling is left out, which can move the gradients at and beside Au. In our tests it moved some heavy elements' by next to nothing, and Bi's in Bi₂Se₃ by over half."], "caution": "Some of these results are doubtful; see the notes after them.", "values": {"sites": {"Sc1": {"Vzz_1e21_V_per_m2": 0.72, "asymmetry": 0.0, "isotope": "45Sc", "quadrupole_coupling_size_MHz": 3.84, "highest_NQR_line_MHz": 0.823}, "Sc2": {"Vzz_1e21_V_per_m2": -0.53, "asymmetry": 0.0, "isotope": "45Sc", "quadrupole_coupling_size_MHz": 2.81, "highest_NQR_line_MHz": 0.601}, "Mg": {"Vzz_1e21_V_per_m2": -0.69, "asymmetry": 0.0, "isotope": "25Mg", "quadrupole_coupling_size_MHz": 3.33, "highest_NQR_line_MHz": 0.999}, "Cu": {"Vzz_1e21_V_per_m2": 1.52, "asymmetry": 0.0, "isotope": "63Cu", "quadrupole_coupling_size_MHz": 8.09, "highest_NQR_line_MHz": 4.05}, "Au": {"Vzz_1e21_V_per_m2": 8.48, "asymmetry": 0.0, "Vzz_axis": "along c (towards a neighbouring Sc)", "isotope": "197Au", "quadrupole_coupling_size_MHz": 112, "highest_NQR_line_MHz": 56.1}}}, "structure": {"cell": {"a": 4.735, "c": 23.517}, "sites": [["Sc", "6c", 0, 0, 0.1285], ["Sc", "6c", 0, 0, 0.3807], ["Mg", "3a", 0, 0, 0], ["Cu", "6c", 0, 0, 0.2622], ["Au", "3b", 0, 0, 0.5]], "relaxed_in": "r²SCAN", "starting_structure": "a calculated one from the Alexandria database"}, "ground_state": {"method": "r²SCAN", "program": "dft", "energy_above_hull_meV_per_atom": 74, "magnetic_order": "none"}, "notes_on_the_results": {"notes": ["By Löwdin's projections in the DFT code, Au's d orbitals hold 9.55 electrons, and dxy + dx²−y² − (dxz + dyz)/2 − dz² is 0.00, with z along the axis of Vzz. These counts move charge from anions to cations, so they compare only between sites with like neighbours, and to about 0.03 electron. A positive imbalance makes Vzz more positive, but uneven p orbitals, which aren't counted, often outweigh it.", "The gradient at Au is less sure than the known error says. Those of linear gold(I) were 11 to 38% too small, and those of square-planar gold(III) up to 1.9 mm/s off, most of all where the measured one is near zero.", "At Sc1, Sc2, Mg and Cu, a coarser mesh of k-points may change the gradient by up to a quarter, or by 0.04 × 10²¹ V/m² where it is small."]}, "run_times": {"this_property": ["r²SCAN single point with electric field gradients (8 atoms, 2,916 k-points): 72 s on 4 vCPUs (Intel Xeon).", "r²SCAN single point with electric field gradients on a coarser k-mesh as a check (8 atoms, 1,323 k-points): 41 s on 4 vCPUs (Intel Xeon).", "r²SCAN single point (8 atoms, 784 k-points): 25 s on 4 vCPUs (AMD EPYC).", "Together these used 9.2 vCPU-minutes."]}}